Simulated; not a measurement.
{"formula": "Ba2LaSbO6", "space_group": "R-3", "property": "point defect", "of": {"defect": "interstitial H"}, "method": {"name": "HSE06 supercell at one k-point, with the atoms held where r²SCAN left them after a search in PBEsol, and corrected for its size", "program": "VASP 6.6.1, with our DFT code for the band gap and the permittivities, and pydefect 0.10.1 for the correction", "known_error": "Hydrogen's levels were 0.09 eV from measured ones on average in eight semiconductors, though in wide gaps it came out deep where a shallow state is also seen."}, "notes": ["Charges from +1 to −1 were calculated, in a supercell of 60 atoms whose images lie 10.5 Å apart. There, at one mean-value k-point, away from Γ, VASP relaxed ten defect structures with PBEsol, and then, with r²SCAN, the best at each charge that the defect held. A relaxation stops, often at its first step in the second functional, once it is predicted to gain under 4 meV more in the first or 8 meV in the second, and that gain is counted. One that runs out of steps may have up to 50 meV left. The size correction (after Kumagai and Oba) uses a static permittivity of 20 to 27 by axis.", "VASP then ran HSE06 on three of the defect's structures and on the perfect cell, with the atoms held. Those are the states that were stable in r²SCAN or might become so, and the hybrid hasn't tested any other charge. The valence-band top is the perfect cell's highest level, moved by r²SCAN's step from its k-point to the true top, and the gap of 5.9 eV is HSE06's by our DFT code. These values leave out spin–orbit coupling, which hardly changes the ground state's gap.", "Only its likeliest places were calculated, so a lower one may have been missed. Only the nearest neighbours are listed, so longer bonds may be left out.", "The remaining notes are on the crystal's structure and ground state.", "The gap in r²SCAN is typically 20 to 30% too narrow, by our tests."], "caution": "Some of these results are doubtful; see the notes after them.", "values": {"host_band_gap_eV": 5.85, "stable_charges": [1, -1], "transition_levels": [{"charges": "+1/-1", "above_valence_band_eV": 3.98, "below_conduction_band_eV": 1.87}]}, "structure": {"cell": {"a": 6.14, "c": 14.852}, "sites": [["Ba", "6c", 0, 0, 0.2517], ["La", "3a", 0, 0, 0], ["Sb", "3b", 0, 0, 0.5], ["O", "18f", 0.031, 0.4669, 0.2441]], "relaxed_in": "r²SCAN", "starting_structure": "a calculated one from the Materials Project"}, "ground_state": {"method": "r²SCAN", "program": "our DFT code", "energy_above_hull_meV_per_atom": 0, "magnetic_order": "none"}, "notes_on_the_results": {"notes": ["As the Fermi level rises through the gap, the defect's charge goes from +1 to −1. (+1/−1) lies 3.98 eV above the valence-band top and 1.87 eV below the conduction-band bottom. It takes more than one electron at once (negative U), and there the charge 0 lies 0.78 eV higher.", "Counting from the valence-band top, the study from r²SCAN's energies, in the same gap, has (+1/−1) at 3.92 eV.", "At a charge of +1, it has 1 O at 0.99 Å. At a charge of −1, it has 1 La at 2.20 Å, 2 Ba at 2.38 Å and 4 O at 2.37 to 2.68 Å, and one O atom has moved 0.7 Å away from it.", "Much of the conduction-band bottom lies on La, whose 4f levels r²SCAN misplaces, so the defect's levels are less sure than usual.", "HSE06 often makes so wide a gap too narrow, by a few tenths of an eV or, in the widest, by over 2 eV, so levels may lie further from one edge or both than is given, and one just inside the true gap may be missed."]}, "run_times": {"this_property": ["Our DFT code, r²SCAN single point (10 atoms, 4×4×4 k-mesh): 7 s on 4 vCPUs (AMD EPYC).", "Our DFT code, HSE06 single point with band energies (10 atoms, 3×3×3 k-mesh, bands at 1 k-point): 16 s on 16 vCPUs (AMD EPYC).", "Our DFT code, r²SCAN single point with band energies (10 atoms, 5×5×5 k-mesh, bands at 4 k-points): 10 s on 4 vCPUs (AMD EPYC).", "Our DFT code, r²SCAN DFPT Γ-point phonons, permittivity and Born charges with their ground state (10 atoms, 4×4×4 k-mesh, further k-points of its own for the field's response): 22 s on 16 vCPUs (AMD EPYC).", "pydefect, finite-size charge corrections, 12 runs: 2 to 3 s each on 4 vCPUs (AMD EPYC), summing to 30 s.", "Its runs, timed or not, include those on the perfect crystal, and the semilocal search for the defect's structures."]}}